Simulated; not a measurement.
{"formula": "Ga8As7P", "space_group": "F-43m", "property": "point defect", "of": {"defect": "C on P's site"}, "method": {"name": "HSE06 supercell at one k-point, with the atoms held where r²SCAN left them after a search in PBEsol, and corrected for its size", "program": "VASP 6.6.1, with our DFT code for the band gap and the permittivities, and pydefect 0.10.1 for the correction", "known_error": "Only two deep acceptors' levels were checked, which were 0.06 and 0.13 eV deeper than measured."}, "notes": ["Charges from +1 to −1 were calculated, in a supercell of 64 atoms whose images lie 11.3 Å apart. There, at one mean-value k-point, away from Γ, VASP relaxed five defect structures with PBEsol, and then, with r²SCAN, the best at each charge that the defect held. A relaxation stops, often at its first step in the second functional, once it is predicted to gain under 4 meV more in the first or 8 meV in the second, and that gain is counted. One that runs out of steps may have up to 50 meV left. The size correction (after Kumagai and Oba) uses a static permittivity of 13.2.", "Only the nearest neighbours are listed, so longer bonds may be left out.", "A shallow level's depth isn't the hybrid's own, since the model takes its mass and permittivity from the study in r²SCAN.", "The remaining notes are on the crystal's structure and ground state.", "The gap in r²SCAN is typically 20 to 30% too narrow, by our tests."], "caution": "Some of these results are doubtful; see the notes after them.", "values": {"host_band_gap_eV": 1.49, "stable_charges": [0, -1], "transition_levels": [{"charges": "0/-1", "above_valence_band_eV": 0.03, "below_conduction_band_eV": 1.46, "kind": "shallow acceptor"}]}, "structure": {"cell": {"a": 11.278}, "sites": [["Ga", "16e", 0.1251, 0.1251, 0.1251], ["Ga", "16e", 0.6227, 0.6227, 0.6227], ["As", "4a", 0, 0, 0], ["As", "24g", -0.0001, 0.25, 0.25], ["P", "4b", 0.5, 0.5, 0.5]], "relaxed_in": "r²SCAN", "starting_structure": "an ordered model of a disordered alloy, made by putting other elements into a structure from the Materials Project or the Crystallography Open Database and relaxing it with the learned potential PET-OMat"}, "ground_state": {"method": "r²SCAN", "program": "our DFT code", "energy_above_hull_meV_per_atom": 3, "magnetic_order": "none"}, "notes_on_the_results": {"notes": ["VASP then ran HSE06 on two of the defect's structures and on the perfect cell, with the atoms held. Those are the states that were stable in r²SCAN or might become so, and the hybrid hasn't tested any other charge. The valence-band top is the perfect cell's highest level, moved by r²SCAN's step from its k-point to the true top, and the gap of 1.5 eV is HSE06's by our DFT code.", "As the Fermi level rises through the gap, the defect's charge goes from 0 to −1. (0/−1) is shallow: no deeper state of its hole was found, and a hydrogen-like model with a calculated band mass of 0.43 free-electron masses binds it by roughly 0.034 eV. No positive state was found to be stable in the gap.", "Counting from the valence-band top, the study from r²SCAN's energies, in the same gap, has (0/−1) shallow, about 0.034 eV from the valence-band top by a hydrogen-like model.", "At a charge of −1, it has 4 Ga at 2.06 Å, where P had 4 Ga at 2.40 Å.", "In HSE06 some of the charge is in a band at a charge of 0, so that state is left out.", "These further numbers aren't settled. A state at a charge of 0 isn't counted, since some of the charge is in a band. If it is counted, then by HSE06's own states, at 0 and −1, (0/−1) lies 0.08 eV above the valence-band top. The energy of so spread a hole depends on the cell. At its one k-point, the perfect crystal's highest filled level lies 0.21 eV below the valence-band top, and the hole gains up to 0.09 eV by exchange with itself."]}, "run_times": {"this_property": ["Our DFT code, r²SCAN single point (16 atoms, 3×3×3 k-mesh): 8 s on 4 vCPUs (AMD EPYC).", "Our DFT code, HSE06 single point (16 atoms, 4×4×4 k-mesh): 50 s on 16 vCPUs (AMD EPYC).", "Our DFT code, r²SCAN single point with band energies (16 atoms, 4×4×4 k-mesh, bands at 4 k-points): 12 s on 4 vCPUs (AMD EPYC).", "Our DFT code, r²SCAN DFPT Γ-point phonons, permittivity and Born charges with their ground state (16 atoms, 4×4×4 k-mesh, 7×7×7 k-mesh for the density and further k-points of its own for the field's response): 97 s on 16 vCPUs (AMD EPYC).", "pydefect, finite-size charge corrections, 5 runs: 2 to 3 s each on 4 vCPUs, summing to 12 s.", "Its runs, timed or not, include those on the perfect crystal, and the semilocal search for the defect's structures."]}}